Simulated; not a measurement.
{"material": "amorphous SiO₂/largely crystalline HfO₂ with an oxide layer of 50% Ge and 50% Tl", "family": "dipole layers between amorphous silica and largely crystalline hafnia", "design": {"dopant": "Tl", "codopant": "Ge", "share": 50}, "added_cations_1e14_per_cm2": {"Ge": 3.63, "Tl": 3.63}, "method": "Learned potentials made this structure. NEP89 quenched the two films, and PET-MAD relaxed them, and then, with every mass set to 25 u, melted the middle of the stack at 5000 K, held it at 3200 K for 4.5 ps, cooled it to 1400 K in 9 ps and then to 100 K, and relaxed it. r²SCAN at 500 eV (PAW, Γ point, dipole correction) then relaxed it for up to 12 steps, towards 0.12 eV/Å. Atoms tagged 0 stayed where the potentials put them, and those tagged 2 moved as one body. The undoped stacks' and crystalline oxides' values were calculated beforehand in the DFT code, with the same PAW files. A threshold shift is the vacuum step of a blank, which is the same stack with a layer of HfO₂, less this stack's.", "check_against_measurements": "This method missed its check: for six elements, differences between mean shifts were 0.32 V off, where 0.25 was allowed and predicting no change gives 0.44. That supports a large change's direction, and not its size. The other quantities are unchecked. No measured shift was compared for Ge. No measured shift was compared for Tl.", "limits": "There is no silicon channel, gate metal or fixed charge, and the layer was put at the interface by hand. The potentials have no explicit long-range electrostatics. PET-MAD's energies favour large dipoles more than r²SCAN's do, so it probably exaggerates differences between layers. The slab's free faces can set its gap. The melt's height is fixed by an assumed volume for each oxide, which the added thickness mostly repeats.", "note": "This is one small glass. Its step scatters from glass to glass by 0.6 to 1.2 V, depending on the layer, so only the mean of many is a prediction. A state's shares are as the DFT code divides it among the atoms, and another division would give other shares.", "zero_of_the_shifts": "The blank only adds HfO₂ to HfO₂, which should shift nothing, yet its vacuum step lies 0.26 ± 0.05 V from that of the stack with no layer, for an unknown cause. So the zero of these shifts is unsure by about that much, and those from the blank were mostly more negative than the measured ones.", "threshold_shift_of_all_cells_V": {"mean": -0.809, "standard_error": 0.084, "cells": 128, "mean_from_the_stack_with_no_layer": -0.544}, "r2SCAN": {"vacuum_step_hafnia_less_silica_eV": -0.277, "slab_gap_eV": 3.651, "highest_filled_state_shares": {"Si": 0.0, "O": 0.64, "Hf": 0.03, "Ge": 0.01, "Tl": 0.31}, "lowest_empty_state_shares": {"Si": 0.03, "O": 0.46, "Hf": 0.1, "Ge": 0.04, "Tl": 0.37}, "threshold_shift_V": -2.125, "largest_force_left_eV_per_angstrom": 0.122, "dopants": {"Ge": {"effective_coordination_number": 3.98, "oxygen_bond_angstrom": 1.747, "share_of_its_oxygens_on_Si": 0.53, "share_of_its_oxygens_on_Hf": 0.33}, "Tl": {"effective_coordination_number": 3.34, "oxygen_bond_angstrom": 2.644, "share_of_its_oxygens_on_Si": 0.47, "share_of_its_oxygens_on_Hf": 0.47}}, "Si_O_Si_bridges": 41, "oxygens_on_one_Si": 13, "O_O_bonds": 0}, "structure_from_the_learned_potentials": {"cell_angstrom": [10.5, 10.5, 29.0], "elements": "Si O O O O O Si Si Si O O Si O O O O Si O Si O O Si Si O O O Si O O Si O O Si Si O Si O Si O O Si Si Si O O O O O Si O O O O O O O O O Si O O O Si O Si O Si O O O Si O Hf Hf Hf O O O O O O O O O O O O Hf Hf Hf O O Hf Hf Hf O Hf Hf O Hf Hf O O O O O Hf O O O Hf Hf O Hf O O O Hf O Hf O O O O O O O O Hf O O O O O O Hf Hf Hf O Hf O O O O O O Ge Ge Tl Ge O O Tl Tl O O Tl Ge O O O O", "tags": "111000101110100101011000000101000111100011001001010100101011011010010101222211222112211111121122212121211122111121112212211112222212212122211122111111111111111111", "positions_angstrom": [[9.711, 5.307, 11.428], [9.044, 5.225, 9.921], [4.467, 1.085, 10.465], [1.648, 9.165, 5.61], [3.771, 7.743, 5.232], [7.476, 1.032, 5.873], [3.188, 1.28, 11.657], [8.667, 5.42, 8.286], [5.102, 8.44, 16.652], [0.053, 4.442, 14.976], [6.027, 6.77, 13.927], [5.131, 8.196, 6.019], [0.116, 1.41, 12.694], [7.151, 5.95, 8.166], [3.136, 3.356, 7.175], [2.869, 3.194, 15.019], [9.757, 3.975, 6.264], [8.92, 4.623, 12.717], [4.71, 3.02, 7.147], [5.619, 3.45, 11.448], [1.976, 4.338, 9.306], [0.182, 9.459, 6.226], [2.316, 7.725, 5.928], [6.136, 0.165, 7.895], [9.752, 8.157, 5.888], [8.655, 4.036, 7.452], [6.038, 0.501, 6.335], [3.467, 7.471, 12.679], [9.465, 2.635, 5.458], [2.14, 4.242, 10.912], [4.958, 1.707, 6.209], [1.26, 6.576, 5.509], [10.224, 6.617, 6.074], [3.924, 6.762, 11.255], [8.36, 7.541, 18.098], [5.554, 2.509, 10.239], [4.191, 8.513, 15.258], [5.891, 5.716, 7.177], [1.317, 1.88, 8.477], [0.708, 3.971, 6.981], [5.878, 0.23, 9.471], [9.095, 4.68, 14.34], [0.189, 0.71, 8.636], [9.818, 6.382, 7.645], [7.883, 8.411, 11.322], [0.458, 9.828, 7.802], [9.933, 0.17, 5.51], [6.802, 1.409, 10.062], [9.016, 1.282, 6.226], [2.616, 2.761, 11.333], [6.062, 6.858, 6.003], [10.308, 0.44, 10.152], [9.345, 1.273, 7.847], [4.539, 5.926, 8.069], [3.432, 7.529, 9.908], [2.402, 7.455, 7.538], [9.838, 6.847, 11.934], [9.585, 5.311, 5.335], [0.442, 0.288, 11.647], [3.301, 5.293, 11.315], [4.741, 8.423, 7.59], [2.077, 0.148, 11.354], [9.16, 8.253, 12.322], [5.104, 2.772, 8.692], [6.283, 8.414, 11.351], [5.697, 9.625, 5.512], [1.774, 3.389, 8.046], [0.697, 4.664, 11.489], [5.662, 4.224, 6.577], [8.556, 6.06, 15.06], [3.788, 7.325, 8.345], [5.835, 9.273, 10.062], [4.482, 4.547, 23.328], [7.983, 9.799, 23.346], [6.232, 1.882, 22.232], [7.982, 0.767, 21.954], [2.842, 7.416, 20.033], [2.368, 5.897, 16.217], [6.234, 8.505, 23.716], [4.484, 3.294, 21.743], [7.986, 8.548, 21.761], [4.369, 7.452, 17.755], [3.732, 1.128, 13.164], [6.23, 5.694, 23.761], [6.229, 0.448, 23.767], [5.425, 1.95, 15.238], [7.988, 10.358, 18.113], [2.717, 6.104, 18.323], [4.629, 8.601, 19.648], [1.584, 4.079, 16.217], [6.262, 7.475, 20.115], [4.482, 0.766, 21.946], [9.748, 6.227, 18.563], [1.0, 3.563, 19.652], [4.482, 9.801, 23.343], [0.982, 0.768, 21.947], [0.982, 4.548, 23.334], [7.758, 3.73, 19.671], [4.485, 8.546, 21.76], [6.213, 0.851, 18.486], [7.981, 4.546, 23.332], [8.47, 4.724, 17.699], [2.732, 0.451, 23.764], [9.789, 7.404, 20.19], [6.634, 8.147, 16.122], [2.652, 4.755, 19.951], [2.734, 7.136, 22.241], [9.729, 3.255, 23.707], [7.382, 2.499, 17.896], [1.565, 2.608, 17.819], [4.363, 3.542, 19.568], [1.075, 8.88, 19.616], [9.735, 8.507, 23.717], [7.984, 8.729, 19.621], [0.88, 4.959, 18.061], [9.768, 9.861, 19.889], [7.983, 6.022, 21.948], [9.732, 1.885, 22.235], [6.169, 9.964, 19.913], [9.734, 7.138, 22.242], [2.734, 5.695, 23.761], [2.617, 2.137, 20.069], [0.971, 7.486, 18.157], [9.627, 4.713, 19.955], [9.788, 2.15, 19.898], [2.734, 3.255, 23.699], [0.978, 3.294, 21.75], [9.734, 0.45, 23.768], [2.732, 1.884, 22.23], [7.982, 3.295, 21.746], [3.858, 4.509, 17.837], [9.732, 5.695, 23.762], [0.984, 6.019, 21.947], [4.503, 1.922, 18.234], [0.983, 8.545, 21.76], [9.713, 0.812, 18.413], [0.982, 9.802, 23.342], [6.233, 7.137, 22.24], [6.231, 3.253, 23.701], [2.71, 0.957, 18.066], [6.074, 4.64, 19.655], [6.334, 2.116, 20.119], [4.484, 6.02, 21.943], [2.732, 8.507, 23.714], [5.688, 9.151, 12.698], [2.913, 0.65, 16.061], [8.45, 3.279, 16.719], [4.779, 8.004, 13.697], [6.845, 1.833, 13.209], [3.762, 1.669, 14.906], [8.098, 3.526, 15.003], [2.944, 9.89, 19.425], [10.012, 0.463, 14.734], [5.264, 4.465, 15.838], [5.105, 9.777, 17.565], [5.56, 6.958, 11.206], [1.323, 7.93, 15.485], [7.449, 7.353, 14.795], [9.767, 2.169, 16.789], [10.319, 9.348, 12.181], [0.902, 10.352, 18.025], [8.518, 8.392, 13.838]]}, "structure_after_r2SCAN": {"cell_angstrom": [10.5, 10.5, 29.0], "elements": "Si O O O O O Si Si Si O O Si O O O O Si O Si O O Si Si O O O Si O O Si O O Si Si O Si O Si O O Si Si Si O O O O O Si O O O O O O O O O Si O O O Si O Si O Si O O O Si O Hf Hf Hf O O O O O O O O O O O O Hf Hf Hf O O Hf Hf Hf O Hf Hf O Hf Hf O O O O O Hf O O O Hf Hf O Hf O O O Hf O Hf O O O O O O O O Hf O O O O O O Hf Hf Hf O Hf O O O O O O Ge Ge Tl Ge O O Tl Tl O O Tl Ge O O O O", "tags": "111000101110100101011000000101000111100011001001010100101011011010010101222211222112211111121122212121211122111121112212211112222212212122211122111111111111111111", "positions_angstrom": [[9.89, 5.121, 11.325], [9.14, 5.139, 9.865], [4.631, 0.889, 10.298], [1.648, 9.165, 5.61], [3.771, 7.743, 5.232], [7.476, 1.032, 5.873], [3.326, 1.067, 11.433], [8.667, 5.42, 8.286], [5.5, 8.345, 16.389], [0.388, 4.34, 14.684], [6.405, 6.635, 13.708], [5.131, 8.196, 6.019], [0.507, 1.092, 12.748], [7.151, 5.95, 8.166], [3.136, 3.356, 7.175], [3.153, 2.807, 14.635], [9.757, 3.975, 6.264], [9.035, 4.457, 12.555], [4.71, 3.02, 7.147], [5.736, 3.334, 11.414], [2.051, 4.34, 9.28], [0.182, 9.459, 6.226], [2.316, 7.725, 5.928], [6.136, 0.165, 7.895], [9.752, 8.157, 5.888], [8.655, 4.036, 7.452], [6.038, 0.501, 6.335], [3.749, 7.316, 12.621], [9.465, 2.635, 5.458], [2.295, 4.084, 10.858], [4.958, 1.707, 6.209], [1.26, 6.576, 5.509], [10.224, 6.617, 6.074], [4.079, 6.623, 11.17], [8.999, 7.215, 17.743], [5.695, 2.454, 10.168], [4.552, 8.394, 15.046], [5.891, 5.716, 7.177], [1.317, 1.88, 8.477], [0.708, 3.971, 6.981], [6.0, 0.149, 9.472], [9.375, 4.5, 14.15], [0.189, 0.71, 8.636], [9.818, 6.382, 7.645], [8.142, 8.024, 11.139], [0.458, 9.828, 7.802], [9.933, 0.17, 5.51], [6.937, 1.37, 9.975], [9.016, 1.282, 6.226], [2.838, 2.594, 11.159], [6.062, 6.858, 6.003], [10.302, 0.512, 10.162], [9.345, 1.273, 7.847], [4.539, 5.926, 8.069], [3.476, 7.474, 9.918], [2.402, 7.455, 7.538], [10.182, 6.628, 11.85], [9.585, 5.311, 5.335], [0.623, 0.125, 11.52], [3.415, 5.171, 11.28], [4.741, 8.423, 7.59], [2.196, 0.005, 10.989], [9.438, 8.03, 12.128], [5.104, 2.772, 8.692], [6.551, 8.19, 11.152], [5.697, 9.625, 5.512], [1.774, 3.389, 8.046], [0.816, 4.353, 11.44], [5.662, 4.224, 6.577], [8.835, 5.856, 14.886], [3.788, 7.325, 8.345], [6.19, 9.154, 9.92], [5.152, 4.221, 23.001], [8.652, 9.474, 23.019], [6.902, 1.557, 21.904], [8.652, 0.442, 21.627], [3.465, 7.07, 19.711], [2.968, 5.328, 15.893], [6.904, 8.18, 23.388], [5.153, 2.968, 21.416], [8.656, 8.223, 21.434], [4.872, 7.287, 17.446], [3.877, 0.732, 12.89], [6.9, 5.369, 23.434], [6.899, 0.123, 23.44], [5.802, 1.608, 14.797], [8.61, 10.004, 17.758], [3.369, 5.744, 17.966], [5.231, 8.272, 19.375], [1.892, 3.616, 15.904], [6.898, 7.16, 19.775], [5.152, 0.441, 21.619], [10.408, 5.934, 18.253], [1.689, 3.237, 19.338], [5.152, 9.476, 23.016], [1.652, 0.442, 21.62], [1.652, 4.223, 23.006], [8.521, 3.396, 19.381], [5.154, 8.221, 21.432], [6.861, 0.566, 18.174], [8.65, 4.221, 23.004], [9.132, 4.411, 17.421], [3.402, 0.126, 23.437], [10.439, 7.12, 19.855], [7.04, 8.088, 15.891], [3.318, 4.418, 19.581], [3.404, 6.811, 21.913], [10.398, 2.929, 23.379], [8.23, 2.068, 17.608], [2.312, 2.331, 17.512], [5.128, 3.317, 19.255], [1.715, 8.56, 19.286], [10.405, 8.182, 23.39], [8.596, 8.388, 19.268], [1.485, 4.623, 17.746], [10.38, 9.568, 19.543], [8.653, 5.697, 21.621], [10.401, 1.56, 21.908], [6.791, 9.628, 19.53], [10.404, 6.812, 21.914], [3.404, 5.37, 23.434], [3.285, 1.797, 19.747], [1.602, 7.184, 17.804], [10.324, 4.424, 19.678], [10.438, 1.846, 19.56], [3.403, 2.93, 23.372], [1.647, 2.969, 21.422], [10.403, 0.125, 23.441], [3.402, 1.558, 21.902], [8.652, 2.97, 21.419], [4.854, 4.478, 17.638], [10.402, 5.37, 23.434], [1.654, 5.694, 21.62], [5.192, 1.731, 17.904], [1.652, 8.22, 21.432], [10.321, 0.483, 18.116], [1.652, 9.476, 23.015], [6.903, 6.812, 21.912], [6.901, 2.928, 23.373], [3.429, 0.643, 17.84], [6.865, 4.323, 19.465], [7.021, 1.784, 19.787], [5.153, 5.694, 21.615], [3.402, 8.182, 23.386], [6.008, 8.981, 12.485], [3.348, 0.344, 15.782], [9.128, 2.996, 16.423], [5.141, 7.854, 13.52], [7.357, 1.548, 12.962], [4.127, 1.339, 14.578], [8.493, 3.267, 14.809], [3.573, 9.573, 19.202], [11.178, -0.08, 14.772], [5.529, 4.238, 15.269], [5.49, 9.7, 17.261], [5.708, 6.798, 10.987], [1.688, 7.083, 14.904], [7.817, 7.207, 14.61], [10.581, 2.04, 16.384], [10.555, 9.13, 11.864], [1.569, 10.118, 17.794], [8.864, 8.242, 13.647]]}, "run_times": ["melt and quench of 2 cells with the learned potential PET-MAD, 64 runs (162 atoms): 2,270 to 5,699 s each on 4 vCPUs (AMD EPYC, Intel Xeon).", "r²SCAN relaxation, 128 runs (162 atoms): 89 to 699 s each on 16 vCPUs (AMD EPYC, Intel Xeon).", "HSE06 single point, 4 runs (162 atoms): 408 to 1,136 s each on 16 vCPUs (AMD EPYC, Intel Xeon)."]}